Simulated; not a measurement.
{"formula": "LaTaO4", "space_group": "P2_1/c", "property": "large polarons", "method": {"name": "r²SCAN, by Fröhlich's model and Feynman's solution of it, from the band masses, the Born charges and the vibrations at Γ", "program": "dft", "known_error": "In our tests on six simple semiconductors and halides, the electrons' coupling lay within 20% of the value that follows from measurements in five (listed by Devreese, arXiv:cond-mat/0004497) and was half of it in CuCl (whose measured phonon we took from memory), and holes, edges of d or f bands and compounds of Pb, Bi or Po weren't tested."}, "notes": ["Spin–orbit coupling is left out. Where an edge is made of the levels of Ta, other than s levels, it can change that carrier's mass severalfold, and the other values change with the mass.", "Masses are in electron masses, at the polar phonons' energy from each band edge, and α is the Fröhlich coupling. The model leaves out short-range forces, which can trap a carrier whatever its α.", "Here k is in the reciprocal vectors of the cell that is given.", "The remaining notes are on the crystal's structure and ground state.", "In a wide-gap oxide of Ti, V, Nb, Ta, Mo or W, the gap in r²SCAN is typically 0 to 15% below the measured edge of absorption, by our tests."], "values": {"electron_frohlich_coupling": null, "electron_polaron_binding_meV": null, "electron_polaron_mass_m_e": null, "hole_frohlich_coupling": 4.76, "hole_polaron_binding_meV": 351, "hole_polaron_mass_m_e": null, "mean_longitudinal_polar_phonon_meV": 69}, "structure": {"cell": {"a": 7.67, "b": 5.576, "c": 7.82, "beta": 101.42}, "sites": [["La", "4e", 0.1553, 0.2274, 0.4028], ["Ta", "4e", 0.3329, 0.7346, 0.1978], ["O", "4e", 0.1183, 0.5172, 0.1687], ["O", "4e", 0.165, -0.0099, 0.1368], ["O", "4e", 0.332, 0.6663, 0.948], ["O", "4e", 0.4473, 0.0833, 0.7894]], "relaxed_in": "r²SCAN", "starting_structure": "a measured one from the Crystallography Open Database"}, "ground_state": {"method": "r²SCAN", "program": "dft", "energy_above_hull_meV_per_atom": 0, "magnetic_order": "none"}, "notes_on_the_results": {"notes": ["ε∞ is 4.73 and ε₀ is 63.2, and 1/ε∞ − 1/ε₀, as a mean over directions, is 0.192. The longitudinal polar modes that screen most lie between 32 and 91 meV.", "Electrons, at Γ: the conductivity mass is 1.2, and α uses ⟨√m⟩² = 1.3. Summed over the polar modes, α is 3.09, and with a mean phonon of 69 meV the length √(ħ/2mω) is 6.6 Å. The polaron is bound by 223 meV, and its mass is 2.7. With the band's anisotropy, the coupling adds to the polaron's mass, to first order, as α = 3.86 would in a round band. By direction and band, the masses run from about 0.53 to 3.2 or more, so one mass stands for them only roughly. The band is no ellipsoid, and by a rough estimate its warping could change the polaron's mass by a tenth to a fifth. None of these numbers for the electrons counts as a value, since in r²SCAN another valley at a point near k = (0.5, 0.43, 0), or a flat stretch of the band, lies within 0.05 eV of their edge, and the model leaves that out.", "Holes, at a point near k = (0.32, 0, −0.37): the conductivity mass is 3.6, and α uses ⟨√m⟩² = 2.9. Summed over the polar modes, α is 4.76, and with a mean phonon of 69 meV the length √(ħ/2mω) is 4.4 Å. The polaron is bound by 351 meV, and its mass is 15. With the band's anisotropy, the coupling adds to the polaron's mass, to first order, as α = 5.40 would in a round band. By direction and band, the masses run from about 1.8 to 11 or more, so one mass stands for them only roughly. So heavy a carrier, with so short a length, may really be a small polaron, which this model doesn't describe. The band is no ellipsoid, and by a rough estimate its warping could change the polaron's mass by over a fifth. So the polaron's mass counts as no value. Another valley at a point near k = (0.1, 0.34, 0.25), 0.08 eV further from the gap, is left out.", "Each band within 0.12 eV of an edge is calculated out to 0.4 Å⁻¹ from it, and interpolated smoothly between the calculated directions. The conductivity mass is from the carriers' mean squared speed in those bands, by Boltzmann's weights. Their kT is set to two fifths of the phonons' energy, so that a parabolic band's current would be carried at that energy.", "For the coupling and the range of masses, a band is taken as a parabola in each direction, which understates α and the polaron's mass where it flattens further out. Where it doesn't reach the phonons' energy, the parabola is fitted where it comes nearest to that, and is rough. In the coupling, a split-off band counts by its Boltzmann factor at 300 K, or is left out if it's over 0.04 eV away and flat in some direction. A polaron's mass is the conductivity mass times the factor that Feynman's whole solution gives for the ellipsoid that best fits its band."]}, "run_times": {"this_property": ["r²SCAN DFPT Γ-point phonons, permittivity and Born charges with their ground state (24 atoms, 32 k-points, 256-point k-mesh for the field's response in a reduced basis): 8.4 min on 16 vCPUs (AMD EPYC).", "r²SCAN single point with band energies, 3 runs (24 atoms, 32 k-points): from 5 s (bands at 23 k-points) to 23 s (bands at 197 k-points) on 16 vCPUs (AMD EPYC), summing to 42 s.", "r²SCAN single point with band energies, 5 runs (24 atoms, 32 k-points): from 10 s (bands at 1 k-point) to 2.3 min (bands at 197 k-points) on 4 vCPUs, summing to 3.1 min.", "Together these used 2.6 vCPU-hours."]}}